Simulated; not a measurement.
{"formula": "KCuZrS3", "space_group": "Cmcm", "property": "orbital make-up of the electronic states", "method": {"name": "r²SCAN, with Löwdin's projections of the states", "program": "our DFT code", "known_error": "In our tests on 61 crystals, our DFT code and VASP agreed within 0.05 eV on a centre and 1 point on a share nine times in ten, but another choice of orbitals often changes a share by 10 to 60% of itself, and typically moves a centre by 0.1 eV, or by 0.3 for an early metal's d and 0.7 for a metal's p."}, "notes": ["Our DFT code projects the states on free atoms' orbitals, made orthogonal by Löwdin's method, and our own script averages over energy, so counts and shares are approximate.", "A shell's centre is the mean energy of the middle 80% of its filled states, over all its element's atoms, and its marks are the means around their 10% and 90% points. Its count includes its share of the bonds, so a formally empty shell has one too.", "Energies are from the valence-band top, and states are counted down to −12 eV, or −17 for K 3p, Zr 4d and S 3p. A shell may have gaps between its marks, so its centre is a mean and needn't be a level. Weight in a distant band can pull a mark far out, and the centre too.", "The shares of the highest filled and the lowest empty state are means over any states that are degenerate with them. Those within 0.3 eV can differ, since a flatter band nearby can outweigh that state.", "The rest of the states lies in shells that aren't named, such as most elements' outer s, or in no orbital, as between the atoms. Most metals' empty p shells aren't projected on, so their neighbours' counts and shares take in part of that weight.", "The remaining notes are on the crystal's structure and ground state.", "r²SCAN puts Cu's and Ag's filled d levels too high, so such a compound's gap is typically 0.6 to 1.1 eV too narrow, and can close."], "structure": {"cell": {"a": 3.753, "b": 14.108, "c": 9.807}, "sites": [["K", "4c", 0, 0.2557, 0.25], ["Cu", "4c", 0, 0.5342, 0.25], ["Zr", "4a", 0, 0, 0], ["S", "4c", 0, 0.9368, 0.25], ["S", "8f", 0, 0.379, 0.5544]], "relaxed_in": "r²SCAN", "starting_structure": "a calculated one from the Materials Project"}, "values": {"filled_shells": {"K 3p": {"electrons_per_atom": 6.0, "centre_eV": -14.02, "lower_mark_eV": -14.3, "upper_mark_eV": -13.6}, "Cu 3d": {"electrons_per_atom": 9.6, "centre_eV": -2.43, "lower_mark_eV": -4.1, "upper_mark_eV": -0.9}, "Zr 4d": {"electrons_per_atom": 2.7, "centre_eV": null, "lower_mark_eV": null, "upper_mark_eV": -1.4}, "S 3p": {"electrons_per_atom": 4.9, "centre_eV": -3.3, "lower_mark_eV": -5.0, "upper_mark_eV": -1.0}}, "shares_within_0.3_eV_of_the_valence_band_top_percent": {"S 3p": 57, "Cu 3d": 37, "Zr 4d": 3, "the rest": 2}, "shares_within_0.3_eV_of_the_conduction_band_bottom_percent": {"Zr 4d": 75, "S 3p": 14, "Cu 3d": 2, "the rest": 9}, "shares_of_the_highest_filled_state_percent": {"S 3p": 63, "Cu 3d": 35, "the rest": 1}, "shares_of_the_lowest_empty_state_percent": {"Zr 4d": 72, "S 3p": 12, "Cu 3d": 4, "the rest": 12}}, "ground_state": {"method": "r²SCAN", "program": "our DFT code", "energy_above_hull_meV_per_atom": 0, "magnetic_order": "none"}, "notes_on_the_results": {"notes": ["Part of Zr 4d lies far down, among the s bands, which pull its lower mark down to −10.3 eV, and can pull its centre too, which comes out at −3.98 eV, so neither is given as a value.", "The highest energy at which K 3p holds most of the states is −13.75 eV, with no empty range between that and the next filled states."]}, "run_times": {"this_property": ["Our DFT code, r²SCAN single point with density of states (12 atoms, 192 k-points, 1,350-point k-mesh for the density of states): 28 s on 16 vCPUs (AMD EPYC)."]}}